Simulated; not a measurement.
{"formula": "FeTe2", "space_group": "Pnnm", "property": "Bader charges", "method": {"name": "r²SCAN, with Bader's analysis of the density", "program": "our DFT code", "known_error": "In our tests on over 100 crystals, our DFT code's and VASP's mean charges of an element differed by 0.01 e in the median, and by about 0.3 e at most, in perchlorates, where our DFT code's match a calculation with all the electrons."}, "notes": ["A Bader charge is not an oxidation state: in a salt it's usually smaller, and in an alloy it also counts how the atoms share the space.", "Our own script averages the atoms' charges, and gives any maximum of the density on a bond between two like atoms of a non-metal or metalloid to those atoms.", "The values leave out spin–orbit coupling."], "caution": "The crystal's structure or ground state is in some doubt; see the notes after the results.", "values": {"mean_charges_e": {"Fe": 0.27, "Te": -0.14}, "mean_basin_volumes_Å3": {"Fe": 12.1, "Te": 25.7}}, "structure": {"cell": {"a": 5.246, "b": 6.246, "c": 3.88}, "sites": [["Fe", "2a", 0, 0, 0], ["Te", "4g", 0.2242, 0.363, 0]], "relaxed_in": "r²SCAN", "starting_structure": "a calculated one from the Materials Project"}, "ground_state": {"method": "r²SCAN", "program": "our DFT code", "energy_above_hull_meV_per_atom": 25, "magnetic_order": "none"}, "notes_on_the_results": {"notes": ["The remaining notes are on the crystal's structure and ground state.", "In r²SCAN, a gap as narrow as this crystal's is often half the real one, or less."]}, "run_times": {"this_property": ["Our DFT code, r²SCAN single point with Bader charges (6 atoms, 280 k-points): 22 s on 4 vCPUs (Intel Xeon)."]}}